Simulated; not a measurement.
{"formula": "TaO2", "space_group": "I4_1/a", "property": "lattice thermal conductivity", "of": {"temperature_K": 600}, "method": {"name": "the phonons' Boltzmann equation with three-phonon, four-phonon and isotope scattering, and wave-like tunnelling between branches, on forces from r²SCAN", "program": "The DFT code, phono3py 4.13 and FourPhonon 1.3, with our own scripts for the force constants", "known_error": "In our test of r²SCAN near 300 K on 7 crystals with such strongly damped phonons, it was typically a factor of 1.4 from the measured value, and mostly too low."}, "notes": ["The conductivity is a mean over directions, for the perfect lattice as it is at 0 K, whether or not that survives to this temperature.", "The force constants were fitted to the forces in 36 randomly displaced supercells, with Born charges found by perturbation theory with r²SCAN.", "The strongest bonds set the cubic forces' share, which says little of a loosely held atom.", "The carriers' medians are weighted by the heat that each mode carries, and that of the free path needn't be the product of the other two. These medians follow whichever modes still carry the heat, so more scattering can raise them.", "Branches are counted from the lowest at each wavevector.", "The phonons' mesh has 90 wavevectors, and a listed mode's share of the heat is that of all its equivalent wavevectors together. The modes nearest Γ also stand for the longer waves that the mesh misses, so their shares, and those of the lowest frequencies, depend on the mesh.", "Tunnelling between branches is in the conductivity, and is left out of the shares of the heat and of the medians.", "This cell is nearly made up of copies of a smaller one, whose branches it folds together, so tunnelling's share isn't settled. In our test, on structures that a learned potential relaxed and with its forces, practically pure MgO, Si and AlN in cells of 16 to 64 atoms got 11 to 25% less conductivity than in their own cells, and up to 22% of it counted as tunnelling, against under 1%.", "An element's sites are numbered in the order in which the structure lists them.", "Wavevectors q are in the reciprocal axes of the conventional cell. After ≡ comes the shortest equivalent one.", "The values leave out spin–orbit coupling."], "caution": "Some of these results are doubtful; see the notes after them.", "structure": {"origin_choice": 2, "cell": {"a": 13.748, "c": 5.946}, "sites": [["Ta", "16f", 0.1152, 0.1244, 0.4745], ["Ta", "16f", 0.1252, 0.3834, 0.2236], ["O", "16f", 0.0121, 0.3742, 0.9901], ["O", "16f", 0.0263, 0.3756, 0.503], ["O", "16f", 0.1249, 0.0246, 0.7488], ["O", "16f", 0.125, 0.012, 0.2574]], "relaxed_in": "r²SCAN", "starting_structure": "a calculated one from the Open Quantum Materials Database"}, "values": {"conductivity_W_per_m_K": 3.3, "conductivity_by_axis_W_per_m_K": {"a": 3.1, "b": 3.1, "c": 3.6}, "isotopically_pure_conductivity_W_per_m_K": 3.3, "conductivity_in_100_nm_grains_W_per_m_K": 2.9, "conductivity_by_axis_within_one_100_nm_grain_W_per_m_K": {"a": 2.7, "b": 2.7, "c": 3.2}, "frequency_below_which_heat_is_carried_in_100_nm_grains_cm-1": {"50%": 78, "90%": 252}, "percent_of_heat_by_the_lowest_three_branches_in_100_nm_grains": 40, "lattice_thermal_diffusivity_mm2_per_s": 1.0, "isochoric_heat_capacity_MJ_per_m3_K": 3.28, "heat_carriers": {"median_free_path_nm": 10, "median_speed_km_per_s": 2.7, "median_lifetime_ps": 2.9, "percent_of_heat_capacity_that_carries_half_the_heat": 1.0}, "frequency_below_which_heat_is_carried_cm-1": {"50%": 70, "90%": 235}, "percent_of_heat_by_frequency_cm-1": {"0 to 50": 35, "50 to 100": 35, "100 to 150": 12, "150 to 200": 5, "200 to 250": 5, "250 to 300": 3, "300 to 350": 3, "over 350": 3}, "percent_of_heat_by_branch": {"1": 27, "2": 15, "3": 6, "4": 5, "5": 1, "6": 2, "7 to 144": 44}, "modes_that_carry_the_most_heat": [{"branch": 1, "at": "q = (1/3, 0, 1/5)", "equivalent_wavevectors": 8, "frequency_cm-1": 40, "speed_km_per_s": 2.9, "lifetime_ps": 15, "percent_of_heat": 6.3}, {"branch": 2, "at": "q = (1/3, 0, 0)", "equivalent_wavevectors": 4, "frequency_cm-1": 24, "speed_km_per_s": 2.9, "lifetime_ps": 31, "percent_of_heat": 5.8}, {"branch": 1, "at": "q = (1/3, 0, 0)", "equivalent_wavevectors": 4, "frequency_cm-1": 19, "speed_km_per_s": 2.3, "lifetime_ps": 47, "percent_of_heat": 5.6}, {"branch": 3, "at": "q = (1/3, 0, 0)", "equivalent_wavevectors": 4, "frequency_cm-1": 53, "speed_km_per_s": 5.7, "lifetime_ps": 4.6, "percent_of_heat": 3.5}, {"branch": 4, "at": "q = (1/3, 1/3, 0)", "equivalent_wavevectors": 4, "frequency_cm-1": 65, "speed_km_per_s": 5.1, "lifetime_ps": 5.8, "percent_of_heat": 3.2}, {"branch": 1, "at": "q = (1/3, 1/3, 1/5)", "equivalent_wavevectors": 8, "frequency_cm-1": 47, "speed_km_per_s": 3.0, "lifetime_ps": 7.2, "percent_of_heat": 2.8}, {"branch": 2, "at": "q = (0, 0, 1/5)", "equivalent_wavevectors": 2, "frequency_cm-1": 35, "speed_km_per_s": 3.0, "lifetime_ps": 17, "percent_of_heat": 2.7}, {"branch": 1, "at": "q = (0, 0, 1/5)", "equivalent_wavevectors": 2, "frequency_cm-1": 35, "speed_km_per_s": 3.0, "lifetime_ps": 17, "percent_of_heat": 2.7}], "heat_capacity_weighted_anharmonic_linewidth_percent_of_frequency": 5.4, "cubic_forces_at_classical_thermal_displacements_percent_of_harmonic": 22, "four_phonon_percent_of_heat_carrying_phonons_scattering": 9, "tunnelling_percent_of_conductivity": null}, "ground_state": {"method": "r²SCAN", "program": "dft", "energy_above_hull_meV_per_atom": 44, "magnetic_order": "none"}, "notes_on_the_results": {"notes": ["The conductivity would be 7% higher without four-phonon scattering, and 1% lower in the relaxation-time approximation.", "Our own correction for the longest sound waves, which phono3py's mesh samples poorly, gives 10% of the conductivity.", "The grains' walls are taken to scatter every phonon. The conductivity in grains includes 1.0 W/(m K) of tunnelling, which was calculated again with the walls' scattering added to the modes' widths. The values by axis within one grain include tunnelling.", "Tunnelling isn't calculated again for the mean values without four-phonon scattering and with one isotope of each element, but is held at 1.0 W/(m K).", "By the fitted force constants, the lowest optical mode at Γ is 58 cm⁻¹, moving the atoms mostly perpendicular to c, with 94% of its kinetic energy on Ta (51% on Ta1 and 43% on Ta2); and the lowest mode of the waves that double the cell, at the zone-boundary point q = (0, 0, 1) ≡ (1, 0, 0), is 46 cm⁻¹, moving the atoms mostly perpendicular to c, with 90% of its kinetic energy on Ta (48% on Ta1 and 42% on Ta2). A mode can be low because its atoms are heavy, so these shares needn't show which atom is held most loosely.", "At 600 K its phonons are strongly damped. Heat then also shifts their frequencies, which is left out, and can change the value by a third or more.", "A separate calculation of its harmonic spectrum, by frozen waves, found no imaginary mode at its own wavevectors.", "The remaining notes are on the crystal's structure and ground state.", "At its size, the gap in r²SCAN is typically 20 to 40% too narrow, by our tests, and can be under half the real one."]}, "run_times": {"this_property": ["Drawing of randomly displaced supercells: 4 s on 4 vCPUs (AMD EPYC).", "r²SCAN single point, 40 runs: from 23 s (144 atoms, 4 k-points) to 3.5 min (240 atoms, 9 k-points) on 16 vCPUs (AMD EPYC), summing to 40 min.", "r²SCAN DFPT permittivity and Born charges with their ground state (48 atoms, 48 k-points, further k-points of its own for the field's response): 85 s on 16 vCPUs (AMD EPYC).", "phono3py and FourPhonon, phonon Boltzmann transport with three-phonon scattering and randomly sampled four-phonon processes, after a fit of force constants to given forces (48 atoms, 90 three-phonon q-points): 8.6 min on 16 vCPUs (Intel Xeon).", "Together these used 13 vCPU-hours."]}}